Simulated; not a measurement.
{"material": "amorphous B₀.₆Nd₀.₄O₁.₅ on GaN", "family": "amorphous insulators on GaN and silicon carbide", "design": {"channel": "GaN", "host": "B", "guest": "Nd", "share": 0.4, "nitrogen": 0}, "what": "one cell of amorphous B₀.₆Nd₀.₄O₁.₅", "formula": "Nd18B28O69", "method": "Quenched from the melt with the learned potential PET-MAD, which also gave the vibrations, and relaxed with its cell in r²SCAN (our DFT code). The gap with vibrations is from one snapshot, so its difference from the gap at rest is noisy. A gap is at Γ. It passes over one filled level for every 20 anions, and up to as many empty ones that are spread over fewer than ten atoms. The optical permittivity is from r²SCAN in VASP.", "check_against_measurements": {"summary": "Barriers for holes were compared with 18 photoemission values from three groups, mostly of simple oxides on GaN. A change of insulator within one group's values was 0.63 eV off, against 1.03 eV for predicting no change, but among the metal oxides alone it was hardly better than predicting no change. Barriers for electrons failed the same check (1.6 eV off, no better than no change), and oxynitrides, the interface's own dipole and the other properties are unchecked.", "properties": {"barrier for holes": {"bar": "missed, with an error in a change of 0.63 eV, where 0.5 was allowed and predicting no change gives 1.03", "least_change_taken_as_resolved": "0.65 eV"}}, "failed": {"barrier for electrons": "an error in a change of 1.63 eV, against a bar of 0.50 and 1.60 for predicting no change"}}, "known_limit": "Against 12 measured cases on GaN and SiC, ten of this method's conduction edges were within about 0.8 eV, as often high as low. MgO's was about 3 eV too low, and that of an oxide of Al and Ti 1.5 eV too high. So a change in the barrier for electrons between insulators was no better than predicting none. Where our DFT code holds a lanthanide's 4f shell in the core, it uses pslibrary's PAW files with an added f projector. That projector was set by agreement with VASP, so a repeat in VASP isn't wholly independent.", "caveats": ["The learned potential treated Nd as La. DFT has Nd with its 4f shell in the core, so the edges leave out any 4f levels.", "By our own rule, a cell is partly crystallised if its cations' strongest Bragg peak is over half a perfect crystal's. Glassy ones have 0.15 to 0.4 of it, and some lie between.", "The hybrid's gaps of these glasses can miss those of real films by about 2 eV either way. Silica's is 9.9 eV against a measured 8.9 (Afanas'ev and Stesmans, 2000), and MgO's barriers on GaN are 2.3 eV for holes and 0.1 for electrons, against a measured 1.2 and 2.8 (Supardan and colleagues, 2019)."], "quench_ps": 13.8, "partly_crystallised": false, "density_g_cm3": 4.284, "optical_permittivity_zz": 2.953, "gap_ev": {"r2scan": 5.063, "hse06": 6.155, "dielectric_dependent_pbe0": 7.745, "dielectric_dependent_pbe0_with_vibrations": 7.343}, "cations": {"B": {"anions_around": 2.964, "median_bond_angstrom": 1.372}, "Nd": {"anions_around": 7.167, "median_bond_angstrom": 2.437}}, "largest_force_left_ev_angstrom": 0.049, "structure_from_learned_potential": {"lattice_angstrom": [[11.707, 0.0, 0.0], [0.0, 11.707, 0.0], [0.0, 0.0, 11.707]], "sites_fractional": [["O", 0.8065, 0.0143, 0.3552], ["B", 0.6746, 0.0987, 0.18], ["O", 0.0626, 0.0705, 0.2032], ["O", 0.463, 0.869, 0.5817], ["B", 0.2913, 0.3545, 0.6501], ["O", 0.3013, 0.0709, 0.2945], ["Nd", 0.2469, 0.4711, 0.3841], ["Nd", 0.2227, 0.0446, 0.9087], ["B", 0.3195, 0.1592, 0.368], ["O", 0.1755, 0.346, 0.6308], ["O", 0.8807, 0.2404, 0.9107], ["B", 0.2387, 0.6989, 0.2145], ["O", 0.3756, 0.9448, 0.8071], ["Nd", 0.0193, 0.2833, 0.2156], ["O", 0.9548, 0.9451, 0.0798], ["Nd", 0.8476, 0.0382, 0.9299], ["B", 0.0347, 0.5761, 0.5991], ["B", 0.4454, 0.2955, 0.7972], ["O", 0.3525, 0.425, 0.5795], ["Nd", 0.9246, 0.4391, 0.8784], ["O", 0.2803, 0.8688, 0.4976], ["O", 0.0303, 0.3219, 0.0168], ["O", 0.8145, 0.3685, 0.5606], ["O", 0.7531, 0.5392, 0.3167], ["O", 0.2651, 0.8058, 0.2447], ["Nd", 0.5907, 0.7075, 0.6592], ["O", 0.5919, 0.0687, 0.2436], ["O", 0.2799, 0.6539, 0.1067], ["Nd", 0.9716, 0.6261, 0.3429], ["O", 0.862, 0.704, 0.1011], ["O", 0.3851, 0.0742, 0.042], ["Nd", 0.6105, 0.4616, 0.9824], ["O", 0.1847, 0.0598, 0.7012], ["O", 0.1534, 0.9394, 0.0713], ["O", 0.7192, 0.4274, 0.1465], ["O", 0.787, 0.7307, 0.3692], ["O", 0.334, 0.2729, 0.3235], ["B", 0.7158, 0.6406, 0.3636], ["Nd", 0.1426, 0.9405, 0.3548], ["O", 0.1378, 0.3819, 0.8289], ["O", 0.1161, 0.6115, 0.5274], ["B", 0.3962, 0.8761, 0.4826], ["B", 0.7926, 0.4705, 0.222], ["O", 0.7266, 0.3927, 0.8], ["B", 0.107, 0.0084, 0.631], ["B", 0.4305, 0.5155, 0.582], ["Nd", 0.264, 0.4354, 0.9712], ["O", 0.76, 0.1171, 0.1177], ["O", 0.7151, 0.9033, 0.003], ["O", 0.5384, 0.498, 0.5349], ["O", 0.0536, 0.9058, 0.6697], ["B", 0.6383, 0.8791, 0.9239], ["O", 0.0864, 0.3626, 0.3819], ["O", 0.4685, 0.7248, 0.1253], ["B", 0.8423, 0.112, 0.4077], ["B", 0.5878, 0.7353, 0.1377], ["O", 0.4324, 0.5463, 0.0319], ["O", 0.9098, 0.4595, 0.2215], ["O", 0.247, 0.3822, 0.1811], ["O", 0.4528, 0.9012, 0.3845], ["B", 0.5286, 0.5556, 0.4266], ["B", 0.3969, 0.6398, 0.0859], ["O", 0.4012, 0.6209, 0.6109], ["B", 0.3279, 0.3038, 0.209], ["B", 0.4484, 0.8631, 0.8474], ["O", 0.0728, 0.5879, 0.9171], ["O", 0.0035, 0.8093, 0.2849], ["O", 0.6718, 0.8475, 0.8109], ["O", 0.6103, 0.5577, 0.7896], ["Nd", 0.8196, 0.8758, 0.2138], ["O", 0.5216, 0.8874, 0.9403], ["Nd", 0.7026, 0.2166, 0.6617], ["O", 0.4047, 0.2577, 0.1325], ["B", 0.9884, 0.2287, 0.9578], ["B", 0.0582, 0.9936, 0.1176], ["O", 0.0766, 0.0473, 0.5257], ["Nd", 0.3989, 0.0853, 0.6426], ["O", 0.7676, 0.5412, 0.6636], ["O", 0.521, 0.2146, 0.7674], ["O", 0.0402, 0.125, 0.95], ["B", 0.12, 0.5883, 0.8082], ["O", 0.9899, 0.3249, 0.708], ["B", 0.3585, 0.1862, 0.0479], ["B", 0.6974, 0.4937, 0.7505], ["O", 0.953, 0.8727, 0.8488], ["B", 0.101, 0.3483, 0.7278], ["O", 0.906, 0.1931, 0.3524], ["B", 0.0483, 0.8721, 0.7839], ["O", 0.7383, 0.0327, 0.7547], ["O", 0.819, 0.128, 0.5218], ["O", 0.6198, 0.8202, 0.2057], ["O", 0.4408, 0.5374, 0.359], ["B", 0.7126, 0.9235, 0.725], ["O", 0.6102, 0.6435, 0.4177], ["O", 0.4488, 0.7584, 0.7987], ["Nd", 0.0457, 0.7702, 0.0109], ["O", 0.5723, 0.1122, 0.5566], ["O", 0.3156, 0.1527, 0.4824], ["O", 0.2314, 0.598, 0.7897], ["O", 0.7125, 0.8755, 0.62], ["Nd", 0.0024, 0.2479, 0.5221], ["O", 0.1696, 0.6242, 0.2723], ["O", 0.9335, 0.5336, 0.5478], ["B", 0.8362, 0.4748, 0.5904], ["O", 0.1484, 0.8365, 0.8366], ["O", 0.3401, 0.2876, 0.7302], ["B", 0.7769, 0.6486, 0.0456], ["O", 0.0352, 0.5776, 0.7191], ["O", 0.7936, 0.572, 0.961], ["O", 0.2789, 0.2304, 0.975], ["Nd", 0.4257, 0.9365, 0.1887], ["O", 0.6572, 0.6617, 0.0747], ["Nd", 0.6358, 0.9654, 0.4555], ["Nd", 0.2775, 0.7654, 0.6835], ["O", 0.4486, 0.3749, 0.8787]]}, "structure_after_r2scan": {"lattice_angstrom": [[11.83, -0.151, 0.001], [-0.151, 11.246, -0.146], [0.001, -0.146, 11.666]], "sites_fractional": [["O", 0.793, 0.0201, 0.3542], ["B", 0.6639, 0.1005, 0.1817], ["O", 0.0754, 0.0635, 0.1987], ["O", 0.4587, 0.8828, 0.5801], ["B", 0.2802, 0.353, 0.6452], ["O", 0.317, 0.062, 0.2896], ["Nd", 0.2737, 0.4649, 0.3629], ["Nd", 0.2051, 0.0334, 0.9013], ["B", 0.3392, 0.1521, 0.3668], ["O", 0.1654, 0.3342, 0.639], ["O", 0.877, 0.2381, 0.9155], ["B", 0.2488, 0.7, 0.221], ["O", 0.3584, 0.9347, 0.805], ["Nd", 0.0322, 0.2832, 0.2212], ["O", 0.9351, 0.9434, 0.0936], ["Nd", 0.8294, 0.0398, 0.9436], ["B", 0.0324, 0.5959, 0.6322], ["B", 0.4449, 0.3082, 0.7905], ["O", 0.3274, 0.4313, 0.5682], ["Nd", 0.9215, 0.4412, 0.9032], ["O", 0.2803, 0.8597, 0.49], ["O", 0.0273, 0.316, 0.0287], ["O", 0.8096, 0.3812, 0.5594], ["O", 0.7255, 0.5077, 0.2568], ["O", 0.2635, 0.8176, 0.2289], ["Nd", 0.576, 0.7107, 0.6559], ["O", 0.5844, 0.0632, 0.2464], ["O", 0.3027, 0.6311, 0.1326], ["Nd", 0.0046, 0.6093, 0.3732], ["O", 0.8621, 0.7069, 0.1091], ["O", 0.3602, 0.05, 0.0357], ["Nd", 0.6149, 0.4712, 0.9687], ["O", 0.1991, 0.0614, 0.6929], ["O", 0.1246, 0.9192, 0.0472], ["O", 0.7874, 0.4376, 0.0745], ["O", 0.8186, 0.6689, 0.362], ["O", 0.3483, 0.2691, 0.3192], ["B", 0.732, 0.5897, 0.3458], ["Nd", 0.1555, 0.9507, 0.3614], ["O", 0.1348, 0.3765, 0.8391], ["O", 0.1107, 0.6523, 0.5708], ["B", 0.3952, 0.8724, 0.4778], ["B", 0.815, 0.4687, 0.1851], ["O", 0.7353, 0.4082, 0.8009], ["B", 0.1052, 0.0405, 0.6268], ["B", 0.4152, 0.5182, 0.5747], ["Nd", 0.2712, 0.4349, 0.9713], ["O", 0.7381, 0.1369, 0.1137], ["O", 0.687, 0.9092, 0.9991], ["O", 0.5276, 0.4897, 0.5545], ["O", 0.0154, 0.9703, 0.6713], ["B", 0.612, 0.8799, 0.9199], ["O", 0.0918, 0.3915, 0.3863], ["O", 0.4888, 0.7166, 0.1465], ["B", 0.8428, 0.1182, 0.4077], ["B", 0.6091, 0.7277, 0.1489], ["O", 0.4496, 0.5248, 0.0567], ["O", 0.9214, 0.4621, 0.2314], ["O", 0.2496, 0.3613, 0.1753], ["O", 0.4556, 0.8836, 0.379], ["B", 0.547, 0.5244, 0.4372], ["B", 0.4174, 0.6233, 0.1115], ["O", 0.3907, 0.6319, 0.5852], ["B", 0.3349, 0.2866, 0.2022], ["B", 0.4289, 0.8504, 0.8446], ["O", 0.0866, 0.584, 0.9434], ["O", 0.0175, 0.8084, 0.3315], ["O", 0.6407, 0.8583, 0.8025], ["O", 0.6166, 0.5736, 0.7954], ["Nd", 0.8482, 0.8516, 0.2544], ["O", 0.4968, 0.872, 0.9425], ["Nd", 0.7078, 0.2238, 0.6661], ["O", 0.4071, 0.2375, 0.1248], ["B", 0.9834, 0.2227, 0.9619], ["B", 0.0481, 0.9829, 0.1131], ["O", 0.0885, 0.0833, 0.5191], ["Nd", 0.405, 0.0859, 0.6503], ["O", 0.7669, 0.5627, 0.6635], ["O", 0.5227, 0.2257, 0.7688], ["O", 0.0303, 0.1149, 0.9471], ["B", 0.1235, 0.5873, 0.8304], ["O", 0.9815, 0.324, 0.7181], ["B", 0.3532, 0.1693, 0.0365], ["B", 0.7058, 0.5136, 0.754], ["O", 0.9208, 0.8863, 0.8329], ["B", 0.0931, 0.3416, 0.7385], ["O", 0.9137, 0.1945, 0.3494], ["B", 0.0149, 0.8998, 0.7654], ["O", 0.7337, 0.0428, 0.7599], ["O", 0.824, 0.141, 0.522], ["O", 0.6527, 0.803, 0.2259], ["O", 0.4649, 0.5097, 0.3615], ["B", 0.6983, 0.9329, 0.7225], ["O", 0.6468, 0.5896, 0.4285], ["O", 0.4327, 0.7448, 0.7879], ["Nd", 0.9984, 0.7699, 0.9717], ["O", 0.5758, 0.1252, 0.5595], ["O", 0.3399, 0.144, 0.48], ["O", 0.2311, 0.5997, 0.8004], ["O", 0.6982, 0.8822, 0.6152], ["Nd", 0.9924, 0.2748, 0.5221], ["O", 0.1869, 0.6294, 0.293], ["O", 0.9434, 0.5394, 0.5682], ["B", 0.8361, 0.4899, 0.5971], ["O", 0.1119, 0.8443, 0.8013], ["O", 0.3443, 0.294, 0.7197], ["B", 0.7838, 0.6634, 0.0343], ["O", 0.0292, 0.5835, 0.7508], ["O", 0.8163, 0.6222, 0.9298], ["O", 0.2873, 0.2235, 0.959], ["Nd", 0.429, 0.9292, 0.1823], ["O", 0.6653, 0.6611, 0.063], ["Nd", 0.6237, 0.976, 0.4517], ["Nd", 0.2642, 0.7659, 0.6769], ["O", 0.4453, 0.3944, 0.8714]]}, "run_times": ["r²SCAN and HSE06 on the channel's crystal in our DFT code (4 atoms): 11 s on 16 vCPUs (Intel Xeon).", "melt, quench and vibrations of the glass with PET-MAD, 6 runs (115 atoms): 2,165 to 6,519 s each on 4 vCPUs (AMD EPYC).", "r²SCAN relaxation of the glass in our DFT code, 6 runs (115 atoms): 483 to 1,051 s each on 16 vCPUs (Intel Xeon).", "levels of the glass in our DFT code, once with HSE06 and twice with dielectric-dependent PBE0, 6 runs (115 atoms): 318 to 450 s each on 16 vCPUs (Intel Xeon).", "melt and quench of the insulator on the channel with PET-MAD, 10 runs (297 atoms): 1,228 to 1,714 s each on 16 vCPUs (AMD EPYC).", "r²SCAN relaxation of the stack in our DFT code, 10 runs (387 atoms): 677 to 1,624 s each on 16 vCPUs (Intel Xeon)."]}